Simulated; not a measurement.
{"formula": "Sr3Rh2O9", "space_group": "R-3c", "property": "refractive index and optical absorption", "method": {"name": "r²SCAN by independent particles, moved to HSE06's gap, without excitons, local fields, phonons or spin–orbit coupling", "program": "dft", "known_error": "We have no test on magnets, and in our tests on 54 other crystals with direct gaps over 1.2 eV, it missed the refractive index measured below the gap by 3% on average."}, "notes": ["The onsets share the error of HSE06's gap. In our one test on a magnet of a 4d or 5d metal HSE06's gap was about 2 eV wider than the measured one, and in 44 magnetic insulators of 3d metals it missed by 0.7 eV on average.", "Coordinates of k are in the reciprocal axes of the conventional cell.", "The remaining notes are on the crystal's structure and ground state.", "r²SCAN can choose the wrong magnetic order, or give one to a crystal that really has none."], "caution": "Some of these results are doubtful; see the notes after them.", "structure": {"cell": {"a": 9.603, "c": 13.412}, "sites": [["Sr", "18e", 0.332, 0, 0.25], ["Rh", "12c", 0, 0, 0.1468], ["O", "18e", 0.8442, 0, 0.25], ["O", "36f", 0.0011, 0.1695, 0.4167]], "relaxed_in": "r²SCAN", "starting_structure": "a calculated one from the Alexandria database"}, "values": {"refractive_index_at_long_wavelengths": 2.71, "electronic_permittivity": 7.36, "refractive_index_at_589_nm": 3.93, "refractive_index_at_589_nm_by_polarisation": {"across c": 3.85, "along c": 4.08}, "birefringence_at_long_wavelengths": 0.013, "birefringence_at_589_nm": 0.236, "abbe_number": null, "onset_of_direct_absorption_at_1_per_μm_eV": 2.1, "onset_above_band_gap_eV": 0.02, "onset_of_direct_absorption_at_10_per_μm_eV": 2.2, "direct_absorption_at_589_nm_per_μm": 2.1, "efficiency_of_an_ideal_solar_cell_0.5_μm_thick_by_direct_absorption_percent": 20.4}, "ground_state": {"method": "r²SCAN", "program": "dft", "energy_above_hull_meV_per_atom": 17, "magnetic_order": "antiferromagnetic"}, "notes_on_the_results": {"notes": ["Every transition is moved up by 1.11 eV, which makes the least direct gap 2.10 eV, as in HSE06. The band gap in HSE06 is 2.08 eV, and without phonons nothing is absorbed between the two.", "The transition across r²SCAN's least direct gap, at the zone-boundary point k = (0, 0.5, 1), is weak: its Kane energy 2|p|²/m is 0.05 eV, as a mean over polarisations (0.07 across c and 0.00 along c). No transition at that point up to 3.0 eV higher has a mean Kane energy of 1 eV. But absorption is strong just above that gap, so the transition across the least direct gap doesn't describe the edge.", "The polarisations' onsets lie close together: their spread, from where one reaches 1 per μm to where all do, is 0.03 eV.", "Up to 9 eV, the mean ε₂, smoothed by 0.1 eV, has peaks of 14 at 2.4 eV, 7.8 at 3.1 eV, 7.7 at 6.2 eV and 5.1 at 7.8 eV.", "Light of 589 nm lies above the direct gap, so the index there is the real part of a complex one, which we haven't tested and which can change fast with the wavelength. The mean index doesn't rise from 656 nm to 486, where it is 3.31 and 2.42, so it has no Abbe number.", "Sunlight (AM1.5G) offers 13.0 mA/cm² above the band gap of 2.08 eV, of which a film 500 nm thick on a mirror, with no reflection at its front, absorbs 12.5. With only the radiative loss of a perfect absorber with that gap, a film's efficiency would be 20.4%. That is as uncertain as the absorption near the edge.", "The shift exceeds the gap that it corrects, so the strength of the absorption near the edge is uncertain. Where that absorption is strong, the index is uncertain too, even at long wavelengths. In a magnet one shift for all transitions is crude, and those within an ion's own shell, which colour many such crystals, are missing.", "The remaining notes are on the crystal's structure and ground state.", "Without a U, the gap in r²SCAN of a compound with moments on an open d shell can be several times too narrow.", "The ground state leaves out spin–orbit coupling, which is strong on Rh, and can change or remove the moments, and with them the order and any gap."]}, "run_times": {"this_property": ["HSE06 single point with band energies (28 atoms, 3×3×3 k-mesh, bands at 6 k-points, spin-polarised): 4.9 min on 16 vCPUs (Intel Xeon).", "r²SCAN single point with independent-particle optics (28 atoms, 112 k-points, 247 bands, k·p interpolation between the k-points, spin-polarised): 1.9 min on 16 vCPUs (Intel Xeon).", "r²SCAN single point with independent-particle optics (28 atoms, 112 k-points, 1 k-point for the optics, 86 empty bands, spin-polarised): 34 s on 16 vCPUs (AMD EPYC).", "Together these used 2.0 vCPU-hours."]}}